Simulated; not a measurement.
{"formula": "RbPa(BO3)2", "space_group": "C2/c", "property": "Bader charges", "method": {"name": "r²SCAN, with Bader's analysis of the density", "program": "our DFT code", "known_error": "In our tests on over 100 crystals, our DFT code's and VASP's mean charges of an element differed by 0.01 e in the median, and by about 0.3 e at most, in perchlorates, where our DFT code's match a calculation with all the electrons."}, "notes": ["A Bader charge is not an oxidation state: in a salt it's usually smaller, and in an alloy it also counts how the atoms share the space.", "Our own script averages the atoms' charges, and gives any maximum of the density on a bond between two like atoms of a non-metal or metalloid to those atoms.", "The values leave out spin–orbit coupling.", "The remaining notes are on the crystal's structure and ground state.", "Few compounds of Pa have been made, so a missing competing phase is likelier than usual.", "Where empty 5f levels set the gap, that in r²SCAN can be far narrower than a hybrid functional's, and we haven't tested it against measurement.", "With spin–orbit coupling a gap in r²SCAN is usually too narrow, so it needn't be nearer the real one than the gap without."], "values": {"mean_charges_e": {"Rb": 0.89, "Pa": 3.11, "B": 2.42, "O": -1.47}, "mean_basin_volumes_Å3": {"Rb": 26.6, "Pa": 16.0, "B": 1.7, "O": 17.6}}, "structure": {"cell": {"a": 8.892, "b": 10.008, "c": 7.137, "beta": 106.9}, "sites": [["Rb", "4e", 0, 0.1019, 0.25], ["Pa", "4e", 0, 0.6752, 0.25], ["B", "8f", 0.205, 0.396, 0.2043], ["O", "8f", 0.0943, 0.325, 0.0648], ["O", "8f", 0.1528, 0.1615, 0.7032], ["O", "8f", 0.1754, 0.4751, 0.7487]], "relaxed_in": "r²SCAN", "starting_structure": "a calculated one from the Alexandria database"}, "ground_state": {"method": "r²SCAN", "program": "our DFT code", "energy_above_hull_meV_per_atom": 29, "magnetic_order": "none"}, "run_times": {"this_property": ["Our DFT code, r²SCAN single point with Bader charges (20 atoms, 144 k-points): 20 s on 16 vCPUs (Intel Xeon)."]}}